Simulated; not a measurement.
{"formula": "Mg2Pd3Sn", "space_group": "P-3m1", "property": "surface energy and work function", "of": {"face": "(1 0 -1 0)", "termination": "MgPd, with PdSn at 1.31 Å beneath it as cut"}, "method": {"name": "r²SCAN on a slab", "program": "dft", "known_error": "In our r²SCAN tests, work functions were 0.2 eV too low on average and up to 0.7 (37 faces of 16 crystals), and five elements' mean surface energies within 21% of measurement; compounds' are untested."}, "notes": ["The surface stress is rough: in our test on one face of a metal, it went from 0.8 to 1.9 N/m with the mesh and the thickness.", "The cut breaks 24.0 Mg–Pd (2.77 to 2.78 Å), 16.0 Pd–Pd (3.19 to 3.21 Å), 8.0 Mg–Mg (3.18 Å), 8.0 Mg–Sn (3.21 Å) and 8.0 Pd–Sn (2.78 Å) bonds per nm², for the two new faces together.", "The slab is bare and stoichiometric. A learned potential (PET-OMat) chose its cut and starting positions, from which r²SCAN relaxed it. A reconstruction may have been missed, and no other thickness was tried.", "The values leave out spin–orbit coupling."], "structure": {"cell": {"a": 4.534, "c": 5.52}, "sites": [["Mg", "2d", "1/3", "2/3", 0.1628], ["Pd", "1a", 0, 0, 0], ["Pd", "2d", "1/3", "2/3", 0.6687], ["Sn", "1b", 0, 0, 0.5]], "relaxed_in": "r²SCAN", "starting_structure": "a calculated one from the Alexandria database", "slab": {"atoms": 24, "thickness_A": 15.7, "surface_cell": {"a": 4.53, "b": 5.52, "gamma": 90.0}}}, "values": {"surface_energy_J_per_m2": 1.16, "work_function_eV": 3.78, "tensile_surface_stress_averaged_over_directions_N_per_m": 1.2, "outer_atoms_move_out_from_slab_middle_A": {"Mg": -0.09, "Pd": -0.29}}, "ground_state": {"method": "r²SCAN", "program": "dft", "energy_above_hull_meV_per_atom": 0, "magnetic_order": "none"}, "notes_on_the_results": {"notes": ["Another cut of this face gives 1.25 J/m²."]}, "run_times": {"this_property": ["The learned potential PET-OMat, first guess at the structure, which DFT may not use (6 atoms): 10 s on 4 vCPUs (AMD EPYC).", "The learned potential PET-OMat, screening and relaxations of candidate slabs, 3 runs (at most 112 atoms): from 35 s (1 face) to 2.2 min (14 faces) on 16 vCPUs (AMD EPYC), summing to 3.6 min.", "r²SCAN relaxation in a fixed cell, 6 runs (cell with vacuum): from 22 s (18 atoms, 64 k-points, 3 steps) to 69 s (36 atoms, 40 k-points, 5 steps) on 16 vCPUs, summing to 4.5 min.", "r²SCAN single point, 8 runs: from 15 s (18 atoms, 144 k-points, cell with vacuum) to 3.2 min (36 atoms, 84 k-points, cell with vacuum) on 16 vCPUs, summing to 8.1 min.", "r²SCAN single point, 3 runs (6 atoms): from 27 s (12×12×12 k-mesh) to 1.9 min (2,030 k-points) on 4 vCPUs (Intel Xeon), summing to 4.0 min.", "Together these used 4.6 vCPU-hours.", "These runs were for 6 cuts of its faces together."]}}